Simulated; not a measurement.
{"formula": "Cu4Au3In", "space_group": "Pmma", "property": "plasma frequency and Fermi velocity", "method": {"name": "r²SCAN", "program": "The DFT code and BoltzTraP2 26.3.1", "known_error": "In our tests on 28 metals, its plasma frequencies missed the measured ones by 13% in the median and were mostly too high, most of all in the magnets Fe and FeSn, at 1.7 and 2.6 times the measured."}, "notes": ["BoltzTraP2 interpolated the bands from 2616 irreducible k-points. The sums over the Fermi surface are at 300 K, without spin–orbit coupling. The plasma frequency is Drude's, unscreened. All electrons are taken to have one mean free path λ, which isn't calculated. Correlations that make electrons heavier are left out."], "structure": {"cell": {"a": 8.98, "b": 5.749, "c": 4.627}, "sites": [["Cu", "4g", 0, 0.2434, 0], ["Cu", "4k", 0.25, 0.2433, 0.3742], ["Au", "2c", 0, 0, 0.5], ["Au", "2e", 0.25, 0, 0.8883], ["Au", "2f", 0.25, 0.5, 0.8918], ["In", "2d", 0, 0.5, 0.5]], "relaxed_in": "r²SCAN", "starting_structure": "a calculated one from the Alexandria database"}, "values": {"plasma_frequency_eV": 6.96, "rms_fermi_velocity_1e5_m_per_s": 9.85, "resistivity_times_mean_free_path_1e-16_ohm_m2": 10.6, "lowest_plasma_frequency_eV": 6.56, "highest_plasma_frequency_eV": 7.2, "resistivity_times_mean_free_path_along_best_axis_1e-16_ohm_m2": 10.1, "resistivity_times_mean_free_path_along_worst_axis_1e-16_ohm_m2": 11.6}, "ground_state": {"method": "r²SCAN", "program": "dft", "energy_above_hull_meV_per_atom": 44, "magnetic_order": "none"}, "notes_on_the_results": {"notes": ["The plasma frequency is 7.20 eV along a, 7.12 along c and 6.56 along b, with a root mean square of 6.96. On their own k-mesh, these sums have 0.29 states per eV and atom at the Fermi level.", "The resistivity times λ is 10.1 × 10⁻¹⁶ Ω m² along a, 10.3 along c and 11.6 along b, with a harmonic mean of 10.6."]}, "run_times": {"this_property": ["r²SCAN single point with band energies, 14 runs (16 atoms, 180 k-points): from 19 s (bands at 69 k-points) to 80 s (bands at 392 k-points) on 16 vCPUs (Intel Xeon), summing to 14 min.", "BoltzTraP2, band interpolation and Boltzmann transport, 5 runs (16 atoms, 10 bands): from 12 s (69 irreducible k-points) to 51 s (2,616 irreducible k-points) on 4 vCPUs (AMD EPYC), summing to 1.8 min.", "Together these used 3.9 vCPU-hours."]}}